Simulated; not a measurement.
{"formula": "BiInO3", "space_group": "C2/c", "property": "second-order optical susceptibility", "method": {"name": "the symmetry of the structure as r²SCAN relaxed it, within 0.03 Å", "program": "dft", "known_error": "It is exact for that structure, but the relaxation can lose a weak distortion, and can't find one that the starting structure's symmetry forbids."}, "notes": ["The values leave out spin–orbit coupling.", "The remaining notes are on the crystal's structure and ground state.", "With spin–orbit coupling a gap in r²SCAN is usually too narrow, so it needn't be nearer the real one than the gap without."], "structure": {"cell": {"a": 10.071, "b": 5.975, "c": 10.284, "beta": 108.75}, "sites": [["Bi", "8f", 0.1358, 0.1796, 0.6345], ["In", "4c", 0.25, 0.25, 0], ["In", "4e", 0, 0.2477, 0.25], ["O", "8f", 0.0799, 0.1714, 0.081], ["O", "8f", 0.1489, 0.0361, 0.8307], ["O", "8f", 0.1651, 0.4586, 0.3674]], "relaxed_in": "r²SCAN", "starting_structure": "a calculated one from the Alexandria database"}, "values": {"powder_d_pm_per_V": 0.0, "largest_d_with_pump_and_harmonic_polarised_alike_pm_per_V": 0.0}, "ground_state": {"method": "r²SCAN", "program": "dft", "energy_above_hull_meV_per_atom": 30, "magnetic_order": "none"}, "notes_on_the_results": {"notes": ["It is zero, since the crystal has an inversion centre.", "The remaining notes are on the crystal's structure and ground state.", "The crystal's relaxation began in space group Cc with 20 atoms in the primitive cell, and ended within 0.03 Å of the higher symmetry of space group C2/c.", "Without spin–orbit coupling, a wide gap in r²SCAN of an oxide of Bi is typically within about 10% of the measured edge of absorption."]}}